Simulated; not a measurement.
{"formula": "CsDyGeI6", "space_group": "P312", "property": "relaxed structure and formation energy", "method": {"name": "r²SCAN+rVV10", "program": "our DFT code", "known_error": "On compounds with a large volume per atom in our tests, it missed measured formation enthalpies by 0.06 eV per atom and volumes by 1.7% on average."}, "notes": ["A learned potential took the relaxation's first steps, and DFT finished it. No distortion of lower symmetry was looked for, except any that an order of spins or orbitals brings, so the crystal may be unstable against one.", "The values with spin–orbit coupling rest on a further run, with no atom moved. All the others leave it out. In our tests on six compounds, our DFT code and VASP differed by 0.01 eV per atom on average in the coupling's effect on the formation energy.", "The hull is built from a list of measured and predicted phases of these elements, in the same method. Most of those were relaxed by a learned potential and then loosely by DFT, which in a few left the potential's cell as it was.", "Our list of phases has no other structure of this formula, so none was compared.", "Dy is calculated as trivalent, with its 4f electrons held in the core, so their moment and levels are left out. Its PAW file is pslibrary's, regenerated with an added f projector that was set by agreement with VASP.", "The gap in r²SCAN+rVV10 is usually too narrow, but the 4f levels that are left out, above all Pr's and Tb's, can really lie inside a wide gap, and make the real one narrower still.", "With spin–orbit coupling a gap in r²SCAN+rVV10 is usually too narrow, so it needn't be nearer the real one than the gap without.", "Its values with spin–orbit coupling are our DFT code's without it, plus the changes that VASP finds in r²SCAN, since our DFT code can't add it with our PAW files that hold 4f electrons in the core."], "values": {"formation_energy_eV_per_atom": -1.189, "energy_above_hull_meV_per_atom": 47, "band_gap_eV": 3.3, "gap_is_direct": false, "least_direct_gap_eV": 3.32, "density_g_per_cm3": 4.31, "volume_Å3_per_atom": 48.32, "magnetic_order_without_4f_moments": "none", "formation_energy_with_spin_orbit_eV_per_atom": -1.17, "band_gap_with_spin_orbit_eV": 3.11, "least_direct_gap_with_spin_orbit_eV": 3.11, "dimensions_of_bonding": 3, "is_polar": false, "nearest_neighbours_Å": {"Ge–I": 2.99, "Dy–I": 3.02, "Cs–I": 3.77}, "neighbours": {"Cs": "6 I at 3.77 Å [CsI₆ octahedron, angles 81 to 99°]", "Dy": "6 I at 3.02 Å [DyI₆ octahedron, angles 84 to 96°]", "Ge": "6 I at 2.99 Å [GeI₆ octahedron, angles 85 to 96°]", "I": "1 Ge at 2.99 Å, 1 Dy at 3.02 Å and 1 Cs at 3.77 Å"}, "lowest_mixture_of_other_formulas": [{"formula": "Cs3Dy2I9", "space_group": "P6_3/mmc", "share_of_atoms": 0.518, "formation_energy_eV_per_atom": -1.725, "structure_is_by_analogy": true}, {"formula": "GeI2", "space_group": "R-3m", "share_of_atoms": 0.333, "formation_energy_eV_per_atom": -0.307, "structure_is_from": "the Materials Project"}, {"formula": "DyI3", "space_group": "R-3", "share_of_atoms": 0.148, "formation_energy_eV_per_atom": -1.613, "structure_is_by_analogy": true}], "energy_above_that_mixture_meV_per_atom": 47}, "structure": {"cell": {"a": 7.702, "c": 8.465}, "sites": [["Cs", "1a", 0, 0, 0], ["Dy", "1d", "1/3", "2/3", 0.5], ["Ge", "1f", "2/3", "1/3", 0.5], ["I", "6l", 0.3672, 0.0024, 0.2949]], "relaxed_in": "r²SCAN+rVV10", "before_relaxation": {"source": "a calculated one from the Alexandria database", "space_group": "P312", "cell": {"a": 7.863, "c": 8.712}, "sites": [["Cs", "1a", 0, 0, 0], ["Dy", "1d", "1/3", "2/3", 0.5], ["Ge", "1f", "2/3", "1/3", 0.5], ["I", "6l", 0.3721, 0.001, 0.2993]]}}, "notes_on_the_results": {"notes": ["The formation energy is relative to bcc Cs, hcp Dy (with weak ferromagnetic 5d moments in r²SCAN+rVV10; another order or stacking of that metal may lie slightly lower), diamond Ge and solid I₂.", "Formation energies here have false steps from one lanthanide to the next. The energy above the hull mostly cancels these steps. These calculations overstate the lanthanides' contraction. In our r²SCAN tests against measured cells, insulators' volumes were typically 2% too large with Pr or Nd and 1 to 2% too small with Dy to Tm, against 0.5% too large with Y, La or Lu.", "No moments survive from a start with parallel spins.", "The band gap is indirect, from a point near k = (0.2, 0.2, 0.5) to a point near k = (0.66, −0.32, 0.29). At their nearest, the two edges' k-points lie 0.26 Å⁻¹ apart. The least direct gap lies at a point near k = (0.63, −0.32, 0.35). Here k is in the reciprocal axes of the conventional cell.", "In VASP's r²SCAN, the gap with spin–orbit coupling is 3.13 eV, against 3.32 eV without it. Its band edges weren't searched for again with spin–orbit coupling, so its gap with that may be too wide."]}, "run_times": {"relaxation_and_ground_state": ["The learned potential PET-OMat, first guess at the structure, which DFT may not use (9 atoms): 11 s on 4 vCPUs (AMD EPYC).", "Our DFT code, r²SCAN+rVV10 single point (9 atoms, 3×3×3 k-mesh, spin-polarised): 1.7 min on 4 vCPUs (Intel Xeon).", "Our DFT code, r²SCAN+rVV10 relaxation (9 atoms, 3×3×3 k-mesh, 8 steps): 3.5 min on 4 vCPUs (Intel Xeon).", "Our DFT code, r²SCAN+rVV10 relaxation (9 atoms, 5×5×5 k-mesh, 2 steps): 22 s on 16 vCPUs (Intel Xeon).", "Our DFT code, r²SCAN+rVV10 single point with band energies (9 atoms, 3×3×3 k-mesh, bands at 40 k-points): 15 s on 16 vCPUs (AMD EPYC).", "Our DFT code, r²SCAN+rVV10 single point with band energies, 2 runs (9 atoms, 3×3×3 k-mesh): 30 s (bands at 25 k-points) and 35 s (bands at 24 k-points) on 4 vCPUs (AMD EPYC)."]}}